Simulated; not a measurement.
{"step": "RuH2(PF3)4* → RuH(PF3)4* + H*", "covered_by": "Ru*, 36 in the cell, or 22.3 a nm²", "face": "RuAl(100)", "about": "Part of a network of reactions for the thermal atomic layer deposition of RuAl on itself. The slab was cut from the crystal at rev-vdW-DF2's lattice (a = 2.993 Å), and is 8.8 Å thick, with its lowest 57% of atoms held and Al outermost. In rev-vdW-DF2 it had the lowest surface energy of 8 endings of 5 low-index faces that aren't polar, each in its smallest cell, at chemical potentials midway between those of the film's equilibria with its two neighbouring solids. In rev-vdW-DF2's tests of this slab with Cl, CO and an adatom, a finer k-mesh than the energies' moved an energy of adsorption by up to 0.02 eV (0.9%), a wider cell (where the site was the same) by 0.02 eV (0.9%), and more held layers by 0.02 eV (1.2%), where the percentages are of those energies' mean size.", "method": "Plane-wave PAW DFT in our DFT code. rev-vdW-DF2 made the structures and vibrations, from starts that learned potentials proposed, and r²SCAN+rVV10, optB88-vdW and RPBE are single points on those structures. optB88-vdW is close kin to rev-vdW-DF2, so their agreement shows little. RPBE has no dispersion, so it binds large fragments too weakly, to the slab and to each other. A star marks what is adsorbed. Energies are electronic, with no zero-point energy unless they say so. PET-MAD ran with D3 dispersion. The slab is Al72Ru54, with its lowest 72 atoms held, in a cell of 1.61 nm² by 30 Å, with a dipole correction. Its k-mesh is 2×2 shifted for structures and 3×3 for energies, which are extrapolated from a Gaussian smearing of 0.2 eV. Each energy had a search for lower electronic states. rev-vdW-DF2's also tested for a magnet, and the other methods have spin only where it found one. In a bond or a structure the slab's atoms are marked (s) and the layer's (l), and z is from the slab's highest atom under the layer alone. Atoms count as bonded within 1.22 times the sum of their covalent radii plus 0.1 Å, and hollows of different stacking aren't told apart. Wavenumbers are with the slab held still, so by the reduced mass the stretch of a bond to one of its atoms is too low, by up to about half where that atom is much the lighter. The layer is held still too, so the stretch of a heavy atom's bond to one of its light atoms can be several times too low. The layer serves as the surface. Its atoms stay near their places in the lowest arrangement found in which all touch the slab, and none of the slab's moves by over about 1.8 Å. Each energy is taken against that layer alone. Whatever the equation names is added to the whole layer. Whether such a layer would form, or last at a process's temperature, isn't tested here. Each reactant and product is at its lowest found, in a cell of its own with the whole layer. But RuH2(PF3)4* was sought by landing the free molecule, so a lower form may lie behind a barrier. A path may pass through such a form, and the values still count from the given one.", "the_layer_alone_in_rev-vdW-DF2": {"copies_by_their_bonds": {"Ru to 4 Al and 1 Ru": 18, "Ru to 1 Al": 10, "no bond to the slab": 8}, "contacts_of_bonding_length_between_copies": {"Ru–Ru": 124}}, "search": "The learned potential PET-MAD began 18 scans and 40 guesses with the bonds half made, and refined the lowest. DFT tried 1 of its lowest paths, and a lower one may exist. Moves between sites are taken to be faster than the step.", "known_errors": ["Against 15 barriers of small molecules on Ru, Rh, Ir and NiAl, derived from measurements (three are those of functionals that match molecular beams, one of them RPBE), the mean absolute error was 0.41 eV (46% of the mean size) in rev-vdW-DF2, 0.50 (55%) in r²SCAN+rVV10, 0.35 (39%) in optB88-vdW and 0.16 (18%) in RPBE. On average rev-vdW-DF2 put the 7 from the gas 0.56 eV (77%) too low, the 5 splittings on the surface 0.29 eV (31%) too low and the 3 recombinations 0.28 eV (22%) too high. In rev-vdW-DF2, 29 differences between them of over 0.2 eV (0.87 on average) were 58% off, and 86% had the right sign. So rev-vdW-DF2 missed our pass mark (0.2 eV and 25%, with differences under 50% off and 85% right in sign). RPBE met it. Trends between faces are barely tested. No measured case had a halogen, a precursor or a large ligand, or was on Mo or a silicide.", "In all 26 whole reactions that were checked against tabulated enthalpies (of metal halides, carbonyls and RuO₄), all four methods put the way from the gaseous precursor to the film too far uphill, by a mean 1.6 to 1.9 eV a molecule (47% to 57% of the mean size). Their spread doesn't show this error, and how it's shared among the steps is unknown.", "That check is of clean faces. Among spectators only two values were checked, water's binding among O on Ru and CO's barrier to burning among O on Rh (with 0.44 of a layer, against the measured 0.5), and the mean absolute error was 0.18 eV (20% of the mean size) in rev-vdW-DF2, 0.33 (37%) in r²SCAN+rVV10, 0.18 (21%) in optB88-vdW and 0.27 (30%) in RPBE. These are too few for a pass.", "A lower arrangement may exist. A fragment that is no step's reactant has seldom had such a start.", "Of 161 random states and tops on covered faces, a search twice as long from another seed found one lower by over 0.1 eV for 29 (18%), by 1.12 eV at most, and only a higher one for 25. It found one for 1 of the 2 that had none.", "In 14 random cases with no spin in the narrower cells, VASP's r²SCAN+rVV10 gave the saddles' heights over their two ends within 0.008 eV of this program's on average (1.0% of their mean size), and 0.04 eV at worst."], "outcome": "On the lowest proposed path DFT couldn't converge this step's saddle, so the barrier is only an estimate, which may be too high or too low. The top is no stationary point: DFT relaxed it with its reacting coordinates held where PET-MAD's path was highest, and with springs on any other bond within the adsorbate that was about to part. Its distances from the slab were held too, as a first relaxation slid away from that point or was otherwise unsound. ", "in_rev-vdW-DF2": {"apart": {}, "at_the_top": {"bonds_to_the_slab_Å": {"Ru1–Ru(l)": [3.0, 3.13], "H18–Ru(l)": [1.74], "H19–Ru(l)": [1.69]}, "own_bonds_Å": {"Ru1–P3": 2.24, "F2–P3": 1.57, "P3–F4": 1.57, "P3–F5": 1.57, "Ru1–P7": 2.3, "F6–P7": 1.59, "P7–F8": 1.57, "P7–F9": 1.58, "Ru1–P11": 2.29, "F10–P11": 1.57, "P11–F12": 1.57, "P11–F13": 1.58, "Ru1–P15": 2.23, "F14–P15": 1.57, "P15–F16": 1.57, "P15–F17": 1.57, "Ru1–H18": 1.86}, "bader_charge_e": -0.23, "bader_charges_e": {"Ru1": 0.19, "F2": -0.79, "P3": 2.43, "F4": -0.79, "F5": -0.79, "F6": -0.81, "P7": 2.35, "F8": -0.81, "F9": -0.79, "F10": -0.82, "P11": 2.39, "F12": -0.82, "F13": -0.79, "F14": -0.79, "P15": 2.45, "F16": -0.79, "F17": -0.79}, "work_function_eV": {"the_layer_alone": 5.03, "with_it": 4.61}, "moment_of_the_cell_μB": {"the_layer_alone": 4.89, "with_it": 4.21}, "wavenumbers_cm-1": "203i 16i 15 21 27 29 36 55 59 72 73 77 81 86 93 98 156 159 178 180 190 200 205 208 212 268 285 290 303 324 351 354 360 368 379 392 400 446 473 477 479 500 757 790 792 805 812 818 826 842 850 856 858 865 887 1423 1595", "structure_Å": "Ru1 0.00 0.00 5.82; F2 1.14 1.42 8.58; P3 1.24 1.43 7.02; F4 1.06 2.97 6.79; F5 2.81 1.35 6.89; F6 1.51 -3.04 5.47; P7 1.72 -1.53 5.93; F8 3.23 -1.30 5.57; F9 1.98 -1.89 7.45; F10 -1.56 2.99 5.32; P11 -1.70 1.53 5.88; F12 -3.19 1.21 5.54; F13 -1.95 1.96 7.38; F14 -0.93 -2.77 7.28; P15 -1.11 -1.21 7.32; F16 -2.68 -1.15 7.31; F17 -0.88 -0.98 8.85; H18 -0.85 -1.33 4.83; H19 1.15 1.23 4.68; Ru(l) 0.78 0.91 3.07; Ru(l) -1.38 -1.02 3.20"}}, "notes": ["RuH2(PF3)4* has no energy on this layer, as no state was found in which both stay whole.", "On the clean face's lowest proposed path DFT found no saddle, as it only falls towards the products, so there is no top to compare."], "doubts": ["Some of these results are doubtful; see the notes after them."], "notes_on_the_results": {"doubts": ["The top has a moment in r²SCAN+rVV10 that differs from rev-vdW-DF2's by over 2 μB, so that energy may include the slab's own magnetism.", "The layer alone has a moment in r²SCAN+rVV10 and RPBE that differs from rev-vdW-DF2's by over 2 μB, so that energy may include the slab's own magnetism."]}, "run_times": ["a search for a fragment's layers with the learned potential PET-MAD (164 atoms): 3,886 s on 16 vCPUs (AMD EPYC).", "anneals by molecular dynamics, and relaxations with a learned potential, and not DFT (162 atoms): 92 s on one shared H100.", "relaxations with a learned potential, and not DFT (162 atoms): 1 s on one shared H100.", "rev-vdW-DF2 relaxation of a slab in our DFT code, 3 runs (162 atoms): 983 to 1,100 s each on 16 vCPUs (AMD EPYC, Intel Xeon).", "rev-vdW-DF2 single point on a slab in our DFT code, with a search for lower electronic states, 3 runs (162 to 181 atoms): 1,925 to 6,547 s each on 32 vCPUs (Intel Xeon).", "a search for a fragment's poses with the learned potential PET-MAD (181 atoms): 1,998 s on 16 vCPUs (Intel Xeon).", "a search for a step's saddles with the learned potential PET-MAD (181 atoms): 3,028 s on 16 vCPUs (Intel Xeon).", "rev-vdW-DF2 search for a saddle and its ends in our DFT code, with the learned potential PET-MAD choosing the steps (181 atoms): 34,979 s on 16 vCPUs (Intel Xeon).", "r²SCAN+rVV10 single point on a slab in our DFT code, with a search for lower electronic states, 2 runs (162 to 181 atoms): 793 to 1,481 s each on 32 vCPUs (AMD EPYC).", "optB88-vdW single point on a slab in our DFT code, with a search for lower electronic states, 2 runs (162 to 181 atoms): 394 to 838 s each on 32 vCPUs (AMD EPYC).", "RPBE single point on a slab in our DFT code, with a search for lower electronic states, 2 runs (162 to 181 atoms): 288 to 1,553 s each on 32 vCPUs (AMD EPYC, Intel Xeon).", "rev-vdW-DF2 single point on a slab in our DFT code, with a search for lower electronic states (162 atoms): 804 s on 16 vCPUs (Intel Xeon).", "rev-vdW-DF2 relaxation of a held top in our DFT code, with the learned potential PET-MAD choosing the steps (181 atoms): 1,050 s on 16 vCPUs (Intel Xeon).", "rev-vdW-DF2 force constants of an adsorbate by finite differences in our DFT code, 4 runs (181 atoms): 3,060 to 5,816 s each on 16 vCPUs (Intel Xeon)."]}